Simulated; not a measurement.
{"formula": "CdS", "space_group": "F-43m", "property": "sound speeds, the Debye temperature, and rough estimates of the thermal conductivity", "method": {"name": "Christoffel's equation for sound, starting from the crystal as relaxed in MS2", "program": "VASP 6.6.1", "run_in": "MS2", "by_quantity": ["Debye temperature, longitudinal speed of sound, transverse speed of sound: MS2, from the elastic constants"], "in_general": "The elastic constants, from strained cells in the ground state's own method, give the speeds and the Debye temperature. Cahill's model gives the conductivity of a glass, and Slack's formula a rough one for the crystal, with no scattering calculated and the anharmonicity guessed from Poisson's ratio. In our test on 51 measured crystals, with r²SCAN's elastic constants, Slack's was typically off by a factor of 2.6, either way. The ground state's own program gives the stresses. Our own scripts fit the elastic constants to them, and apply the published formulas."}, "structure": {"cell": {"a": 5.867}, "sites": [["Cd", "4a", 0, 0, 0], ["S", "4c", 0.25, 0.25, 0.25]], "relaxed_in": "MS2", "starting_structure": "a measured one from the Crystallography Open Database"}, "values": {"longitudinal_sound_speed_of_a_polycrystal_in_km/s": 4.18, "shear_sound_speed_of_a_polycrystal_in_km/s": 1.89, "Debye_mean_of_the_sound_speeds_in_km/s": 2.1, "highest_sound_speed_in_any_direction_in_km/s": 4.45, "lowest_sound_speed_in_any_direction_in_km/s": 1.4, "acoustic_impedance_of_a_polycrystal_in_MRayl": 19.8, "Debye_temperature_from_the_elastic_constants_in_K": 213, "least_lattice_thermal_conductivity_at_300_K_by_Cahill's_model_in_W/(m_K)": 0.49, "lattice_thermal_conductivity_at_300_K_by_Slack's_formula_in_W/(m_K)": 2.4}, "notes_on_the_results": {"notes": ["Sound, from the elastic constants by VASP's MS2: in a polycrystal 4.18 km/s lengthwise and 1.89 in shear, from a bulk modulus of 60.2 GPa, a shear modulus of 17.0 GPa and a density of 4.75 g/cm³. Its acoustic impedance is 19.8 MRayl.", "The three waves' speeds in km/s are 3.91, 2.32 and 2.32 along a. Over all directions they range from 1.40 to 4.45.", "Debye temperature: 213 K, from a mean speed of 2.10 km/s, which is over the single crystal's directions and weights the slowest waves most.", "Cahill's model gives 0.49 W/(m K) at 300 K for the conductivity that its lattice would have as a glass, which is roughly the least that it could have.", "Slack's formula gives 2.4 W/(m K) at 300 K, for 2 atoms in the primitive cell and a Grüneisen parameter of 2.32, which is only guessed from Poisson's ratio, 0.37. No scattering of phonons was calculated."]}, "run_times": {"this_calculation": ["The learned potential PET-OMat, finite-difference Hessian to precondition DFT's relaxation, 2 runs (2 atoms): 9 to 10 s each on 4 vCPUs (Intel Xeon).", "VASP, MS2 relaxation in a fixed cell for the elastic constants, 2 runs (2 atoms, 7×7×7 k-mesh, 2 steps): 46 to 58 s each on 4 vCPUs (Intel Xeon).", "Together these used 8.2 vCPU-minutes."]}}